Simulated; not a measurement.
{"material": "amorphous SiO₂/largely crystalline HfO₂ with an oxide layer of Bi, at 3.6×10¹⁴ cations/cm²", "family": "thinner and thicker dipole layers between amorphous silica and largely crystalline hafnia", "design": {"dopant": "Bi", "codopant": null, "share": 50, "cations": 4}, "added_cations_1e14_per_cm2": {"Bi": 3.63}, "method": "Learned potentials made this structure. NEP89 quenched the two films, and PET-MAD relaxed them, and then, with every mass set to 25 u, melted the middle of the stack at 5000 K, held it at 3200 K for 4.5 ps, cooled it to 1400 K in 9 ps and then to 100 K, and relaxed it. r²SCAN at 500 eV (PAW, Γ point, dipole correction) then relaxed it for up to 12 steps, towards 0.12 eV/Å. Atoms tagged 0 stayed where the potentials put them, and those tagged 2 moved as one body. The undoped stacks' and crystalline oxides' values were calculated beforehand in the DFT code, with the same PAW files. A threshold shift is the vacuum step of a blank, which is the same stack with a layer of HfO₂, less this stack's. The blank's layer has as many cations as this one. What HSE06 adds to the blank is taken from a blank with eight. No cell was tested for whether bonds still join the silica to the hafnia.", "check_against_measurements": "At this dose the method failed its check. With La, Al and Y, mean shifts from the blank were 0.165 V off, where predicting no shift gives 0.166, though the three came out in the measured order. From the stack with no layer, which wasn't the check's zero, they were 0.05 V off. The measured values were interpolated or scaled from other doses, and the other elements and quantities are unchecked at this one. No measured shift was compared for Bi.", "limits": "There is no silicon channel, gate metal or fixed charge, and the layer was put at the interface by hand. The potentials have no explicit long-range electrostatics. PET-MAD's energies favour large dipoles more than r²SCAN's do, so it probably exaggerates differences between layers. The slab's free faces can set its gap. The melt's height is fixed by an assumed volume for each oxide, which the added thickness mostly repeats.", "note": "This is one small glass. Its step scatters from glass to glass by 0.6 to 1.2 V, depending on the layer, so only the mean of many is a prediction. A state's shares are as the DFT code divides it among the atoms, and another division would give other shares.", "zero_of_the_shifts": "The blank only adds HfO₂ to HfO₂, which should shift nothing, yet its vacuum step lies 0.21 ± 0.05 V from that of the stack with no layer, for an unknown cause. So the zero of these shifts is unsure by about that much, and those from the blank were mostly more negative than the measured ones.", "threshold_shift_of_all_cells_V": {"mean": -0.483, "standard_error": 0.069, "cells": 128, "mean_from_the_stack_with_no_layer": -0.269}, "r2SCAN": {"vacuum_step_hafnia_less_silica_eV": -0.394, "slab_gap_eV": 3.307, "highest_filled_state_shares": {"O": 0.96, "Si": 0.0, "Hf": 0.04, "Bi": 0.0}, "lowest_empty_state_shares": {"O": 0.42, "Si": 0.02, "Hf": 0.03, "Bi": 0.53}, "threshold_shift_V": -0.877, "largest_force_left_eV_per_angstrom": 0.099, "dopants": {"Bi": {"effective_coordination_number": 2.93, "oxygen_bond_angstrom": 2.124, "share_of_its_oxygens_on_Si": 0.5, "share_of_its_oxygens_on_Hf": 0.58}}, "Si_O_Si_bridges": 42, "oxygens_on_one_Si": 12, "O_O_bonds": 0}, "structure_from_the_learned_potentials": {"cell_angstrom": [10.5, 10.5, 28.0], "elements": "O Si O O O Si Si Si Si O O Si O O O O Si O O O O O O Si O Si O O O O O Si O O O O Si O O Si O O Si O Si Si O O O Si Si Si Si O Si Si O Si O O O Si Si O O O O O O O O O O Hf O O O Hf Hf Hf O O O Hf O O O O Hf Hf Hf Hf O Hf Hf O O O O O Hf Hf O O O Hf Hf Hf O O O O O O O Hf O O O O O O O Hf O O Hf Hf Hf O O Hf O O O O Hf O O O O O O Hf O Bi Bi O Bi Bi O O O O", "tags": "1001110111111100000110001101011101111010101110000101000111010000011100012222111221212111111121221122212122212222111211122112121221112211221122121111111111", "positions_angstrom": [[5.486, 9.144, 13.556], [4.524, 10.298, 5.749], [1.972, 4.996, 6.295], [3.38, 0.048, 9.764], [2.594, 5.103, 10.797], [5.639, 5.396, 15.967], [3.104, 3.962, 6.865], [0.858, 8.22, 11.394], [6.83, 8.961, 12.693], [1.172, 8.835, 9.89], [2.163, 7.477, 12.008], [0.184, 0.468, 12.417], [4.031, 1.245, 12.059], [7.006, 2.031, 10.664], [4.598, 0.019, 7.387], [3.506, 0.895, 5.086], [0.924, 6.164, 6.76], [7.426, 4.479, 6.142], [9.435, 8.549, 8.459], [3.879, 5.722, 13.024], [7.207, 10.396, 12.04], [1.912, 10.171, 6.691], [0.801, 6.593, 8.329], [9.848, 1.529, 6.093], [5.107, 1.588, 14.947], [0.893, 1.074, 15.352], [3.828, 8.836, 5.525], [1.692, 10.172, 15.377], [4.62, 3.964, 6.198], [4.542, 6.383, 16.69], [4.45, 6.871, 10.646], [0.11, 7.744, 9.23], [3.237, 8.404, 8.044], [7.297, 4.562, 10.694], [6.576, 6.101, 14.874], [4.806, 3.732, 10.585], [2.937, 1.16, 10.86], [7.57, 10.186, 7.342], [0.047, 1.065, 13.927], [2.565, 8.672, 6.569], [9.41, 1.218, 11.727], [9.697, 3.078, 6.5], [6.279, 3.392, 11.165], [6.695, 7.913, 11.457], [5.837, 7.555, 10.149], [2.15, 1.126, 5.969], [9.974, 0.565, 7.406], [9.91, 5.659, 6.376], [6.497, 2.114, 6.729], [3.349, 4.005, 9.87], [7.138, 0.727, 6.159], [8.003, 0.804, 11.006], [8.919, 4.444, 6.848], [8.658, 4.427, 8.466], [4.135, 9.626, 8.672], [7.264, 5.032, 9.151], [5.432, 8.913, 9.355], [3.293, 6.322, 11.658], [6.092, 4.233, 8.344], [1.519, 0.875, 11.617], [2.488, 2.455, 6.865], [8.942, 10.105, 8.224], [6.124, 3.7, 6.801], [1.508, 7.546, 6.086], [8.492, 1.073, 5.314], [6.788, 6.596, 9.193], [8.521, 0.117, 9.672], [10.22, 7.19, 10.749], [3.309, 4.565, 8.33], [6.03, 0.002, 5.213], [0.724, 1.404, 5.236], [2.666, 2.547, 10.033], [3.595, 2.775, 21.096], [5.345, 3.891, 21.378], [0.098, 5.302, 20.896], [5.338, 5.262, 22.846], [5.32, 9.425, 19.262], [7.084, 0.398, 18.741], [7.003, 5.422, 18.815], [7.098, 1.308, 22.487], [7.095, 0.052, 20.905], [1.719, 1.424, 18.882], [1.844, 0.012, 22.859], [8.94, 2.782, 17.371], [7.092, 8.025, 21.088], [5.285, 1.37, 18.718], [7.145, 1.8, 17.151], [4.902, 4.12, 15.265], [3.525, 0.135, 18.734], [3.681, 5.383, 18.75], [0.271, 5.418, 18.768], [1.954, 2.799, 17.439], [3.583, 5.302, 20.896], [8.383, 6.715, 14.461], [8.848, 3.89, 21.38], [8.842, 5.265, 22.847], [1.868, 9.449, 19.312], [8.623, 4.071, 19.015], [8.85, 0.013, 22.857], [5.345, 0.013, 22.86], [5.342, 9.143, 21.387], [5.423, 8.106, 17.7], [3.592, 0.051, 20.903], [8.974, 1.343, 18.855], [0.097, 2.775, 21.098], [3.588, 6.553, 22.481], [1.845, 3.893, 21.384], [0.151, 0.086, 18.796], [0.097, 0.053, 20.899], [0.091, 8.027, 21.091], [5.349, 2.455, 22.907], [1.837, 7.706, 22.911], [10.492, 1.304, 16.75], [3.639, 3.862, 17.418], [5.367, 4.225, 19.336], [3.596, 1.306, 22.487], [9.136, 5.321, 13.334], [8.836, 9.379, 19.27], [9.128, 6.603, 18.842], [1.848, 2.455, 22.914], [5.343, 7.703, 22.909], [6.436, 4.437, 17.063], [0.21, 3.991, 17.362], [7.09, 6.556, 22.476], [3.456, 1.339, 17.083], [7.088, 5.301, 20.892], [5.191, 2.443, 16.835], [8.843, 9.143, 21.383], [0.097, 1.304, 22.487], [8.653, 3.461, 15.517], [0.108, 9.08, 17.408], [8.753, 8.116, 17.609], [7.099, 2.776, 21.093], [8.838, 7.705, 22.908], [8.048, 8.425, 13.591], [1.917, 4.165, 19.291], [1.841, 9.143, 21.384], [3.59, 8.026, 21.097], [7.082, 6.91, 17.384], [5.23, 6.738, 19.141], [1.842, 5.263, 22.858], [8.846, 2.456, 22.914], [7.066, 9.415, 17.324], [0.091, 6.557, 22.481], [6.184, 3.465, 12.783], [1.783, 8.199, 16.441], [4.03, 0.099, 13.997], [0.215, 9.329, 12.399], [8.572, 3.362, 13.523], [4.08, 3.621, 13.461], [3.639, 9.06, 17.263], [1.785, 2.427, 15.369], [9.522, 7.194, 15.955], [1.865, 6.502, 18.188]]}, "structure_after_r2SCAN": {"cell_angstrom": [10.5, 10.5, 28.0], "elements": "O Si O O O Si Si Si Si O O Si O O O O Si O O O O O O Si O Si O O O O O Si O O O O Si O O Si O O Si O Si Si O O O Si Si Si Si O Si Si O Si O O O Si Si O O O O O O O O O O Hf O O O Hf Hf Hf O O O Hf O O O O Hf Hf Hf Hf O Hf Hf O O O O O Hf Hf O O O Hf Hf Hf O O O O O O O Hf O O O O O O O Hf O O Hf Hf Hf O O Hf O O O O Hf O O O O O O Hf O Bi Bi O Bi Bi O O O O", "tags": "1001110111111100000110001101011101111010101110000101000111010000011100012222111221212111111121221122212122212222111211122112121221112211221122121111111111", "positions_angstrom": [[5.612, 9.146, 13.567], [4.524, 10.298, 5.749], [1.972, 4.996, 6.295], [3.432, 0.026, 9.803], [2.661, 5.055, 10.813], [5.813, 5.386, 15.982], [3.104, 3.962, 6.865], [0.931, 8.202, 11.373], [6.925, 8.935, 12.663], [1.182, 8.847, 9.868], [2.248, 7.453, 11.942], [0.307, 0.429, 12.458], [4.16, 1.273, 12.068], [7.157, 2.08, 10.734], [4.598, 0.019, 7.387], [3.506, 0.895, 5.086], [0.924, 6.164, 6.76], [7.426, 4.479, 6.142], [9.435, 8.549, 8.459], [3.999, 5.741, 12.982], [7.315, 10.38, 12.039], [1.912, 10.171, 6.691], [0.801, 6.593, 8.329], [9.848, 1.529, 6.093], [5.376, 1.587, 14.989], [1.061, 1.032, 15.372], [3.828, 8.836, 5.525], [1.868, 10.138, 15.393], [4.62, 3.964, 6.198], [4.747, 6.403, 16.698], [4.502, 6.827, 10.561], [0.116, 7.75, 9.231], [3.237, 8.404, 8.044], [7.303, 4.619, 10.686], [6.769, 6.072, 14.89], [4.873, 3.688, 10.565], [3.039, 1.156, 10.901], [7.57, 10.186, 7.342], [0.179, 1.019, 13.968], [2.565, 8.672, 6.569], [9.542, 1.171, 11.746], [9.697, 3.078, 6.5], [6.347, 3.413, 11.185], [6.712, 7.926, 11.409], [5.874, 7.56, 10.096], [2.15, 1.126, 5.969], [9.974, 0.565, 7.406], [9.91, 5.659, 6.376], [6.497, 2.114, 6.729], [3.408, 3.971, 9.868], [7.138, 0.727, 6.159], [8.115, 0.814, 11.037], [8.919, 4.444, 6.848], [8.658, 4.427, 8.466], [4.135, 9.626, 8.672], [7.269, 5.047, 9.136], [5.452, 8.908, 9.304], [3.377, 6.298, 11.614], [6.092, 4.233, 8.344], [1.649, 0.847, 11.684], [2.488, 2.455, 6.865], [8.942, 10.105, 8.224], [6.124, 3.7, 6.801], [1.508, 7.546, 6.086], [8.492, 1.073, 5.314], [6.829, 6.616, 9.132], [8.568, 0.146, 9.668], [10.273, 7.182, 10.752], [3.309, 4.565, 8.33], [6.03, 0.002, 5.213], [0.724, 1.404, 5.236], [2.728, 2.512, 10.035], [3.812, 2.763, 21.13], [5.562, 3.879, 21.411], [0.315, 5.289, 20.929], [5.555, 5.25, 22.88], [5.538, 9.409, 19.292], [7.304, 0.37, 18.774], [7.204, 5.39, 18.843], [7.315, 1.296, 22.521], [7.313, 0.04, 20.939], [1.922, 1.398, 18.887], [2.061, 0.0, 22.893], [9.162, 2.754, 17.418], [7.309, 8.013, 21.122], [5.496, 1.35, 18.742], [7.364, 1.791, 17.206], [5.039, 4.138, 15.28], [3.739, 0.119, 18.763], [3.883, 5.358, 18.799], [0.483, 5.375, 18.808], [2.177, 2.773, 17.454], [3.8, 5.29, 20.93], [8.556, 6.685, 14.429], [9.066, 3.878, 21.414], [9.059, 5.253, 22.881], [2.087, 9.427, 19.333], [8.848, 4.064, 19.047], [9.067, 0.0, 22.891], [5.562, 0.001, 22.894], [5.56, 9.131, 21.421], [5.638, 8.087, 17.736], [3.809, 0.039, 20.937], [9.194, 1.329, 18.901], [0.314, 2.763, 21.132], [3.806, 6.541, 22.515], [2.063, 3.88, 21.418], [0.359, 0.056, 18.834], [0.314, 0.041, 20.933], [0.308, 8.015, 21.125], [5.566, 2.443, 22.94], [2.055, 7.694, 22.944], [10.659, 1.261, 16.759], [3.846, 3.85, 17.451], [5.581, 4.196, 19.357], [3.814, 1.294, 22.521], [9.274, 5.238, 13.329], [9.04, 9.357, 19.288], [9.383, 6.59, 18.824], [2.065, 2.443, 22.948], [5.56, 7.691, 22.943], [6.608, 4.429, 17.078], [0.428, 3.946, 17.396], [7.307, 6.544, 22.51], [3.678, 1.323, 17.102], [7.305, 5.289, 20.925], [5.418, 2.435, 16.886], [9.06, 9.131, 21.417], [0.314, 1.292, 22.521], [8.83, 3.479, 15.566], [0.326, 9.045, 17.446], [8.962, 8.096, 17.613], [7.316, 2.764, 21.127], [9.056, 7.693, 22.942], [8.165, 8.351, 13.501], [2.138, 4.14, 19.321], [2.058, 9.131, 21.418], [3.808, 8.014, 21.131], [7.293, 6.885, 17.435], [5.427, 6.714, 19.168], [2.059, 5.251, 22.891], [9.064, 2.444, 22.948], [7.273, 9.4, 17.339], [0.308, 6.545, 22.514], [6.243, 3.512, 12.796], [2.003, 8.172, 16.494], [4.221, 0.154, 14.048], [0.332, 9.292, 12.418], [8.656, 3.309, 13.589], [4.172, 3.668, 13.496], [3.851, 9.051, 17.288], [1.975, 2.377, 15.38], [9.682, 7.236, 15.902], [2.069, 6.473, 18.209]]}, "run_times": ["melt and quench of 2 cells with the learned potential PET-MAD, 64 runs (154 atoms): 1,754 to 5,091 s each on 4 vCPUs (AMD EPYC, Intel Xeon).", "r²SCAN relaxation, 128 runs (154 atoms): 95 to 1,143 s each on 16 vCPUs (AMD EPYC, Intel Xeon).", "HSE06 single point, 4 runs (154 atoms): 344 to 1,081 s each on 16 vCPUs (AMD EPYC, Intel Xeon)."]}